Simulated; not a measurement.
{"material": "amorphous SiO₂/largely crystalline HfO₂ with an oxide layer of 75% Eu and 25% La", "family": "dipole layers between amorphous silica and largely crystalline hafnia", "design": {"dopant": "Eu", "codopant": "La", "share": 25}, "added_cations_1e14_per_cm2": {"Eu": 5.44, "La": 1.81}, "method": "Learned potentials made this structure. NEP89 quenched the two films, and PET-MAD relaxed them, and then, with every mass set to 25 u, melted the middle of the stack at 5000 K, held it at 3200 K for 4.5 ps, cooled it to 1400 K in 9 ps and then to 100 K, and relaxed it. r²SCAN in VASP at 420 eV (PAW, Γ point, dipole correction) then relaxed it for up to 12 steps, towards 0.12 eV/Å. Atoms tagged 0 stayed where the potentials put them, and those tagged 2 moved as one body. A threshold shift is the vacuum step of a blank, which is the same stack with a layer of HfO₂, less this stack's. The learned potential is poor for open 4f shells, so it melted Y in place of Eu, and only the DFT relaxation tells the two apart. There Eu is trivalent, with its 4f electrons held in the core, so their levels are left out of the gap. Our DFT code has no PAW file of Eu, Gd or Yb with 4f in the core, so VASP calculated these cells. The undoped ones are our DFT code's.", "check_against_measurements": "This method missed its check: for six elements, differences between mean shifts were 0.32 V off, where 0.25 was allowed and predicting no change gives 0.44. That supports a large change's direction, and not its size. The other quantities are unchecked. No measured shift was compared for Eu.", "limits": "There is no silicon channel, gate metal or fixed charge, and the layer was put at the interface by hand. The potentials have no explicit long-range electrostatics. PET-MAD's energies favour large dipoles more than r²SCAN's do, so it probably exaggerates differences between layers. The slab's free faces can set its gap. The melt's height is fixed by an assumed volume for each oxide, which the added thickness mostly repeats.", "note": "This is one small glass. Its step scatters from glass to glass by 0.6 to 1.2 V, depending on the layer, so only the mean of many is a prediction. A state's shares are of its weight inside VASP's PAW spheres, and another division would give other shares.", "zero_of_the_shifts": "The blank only adds HfO₂ to HfO₂, which should shift nothing, yet its vacuum step lies 0.26 ± 0.05 V from that of the stack with no layer, for an unknown cause. So the zero of these shifts is unsure by about that much, and those from the blank were mostly more negative than the measured ones.", "threshold_shift_of_all_cells_V": {"mean": -0.453, "standard_error": 0.068, "cells": 128, "mean_from_the_stack_with_no_layer": -0.188}, "r2SCAN": {"vacuum_step_hafnia_less_silica_eV": -0.912, "slab_gap_eV": 4.514, "highest_filled_state_shares": {"Si": 0.0, "O": 0.95, "Hf": 0.05, "Eu": 0.0, "La": 0.0}, "lowest_empty_state_shares": {"Si": 0.05, "O": 0.23, "Hf": 0.17, "Eu": 0.5, "La": 0.06}, "threshold_shift_V": -1.11, "largest_force_left_eV_per_angstrom": 0.261, "dopants": {"Eu": {"effective_coordination_number": 5.59, "oxygen_bond_angstrom": 2.319, "share_of_its_oxygens_on_Si": 0.59, "share_of_its_oxygens_on_Hf": 0.45}, "La": {"effective_coordination_number": 5.78, "oxygen_bond_angstrom": 2.44, "share_of_its_oxygens_on_Si": 0.92, "share_of_its_oxygens_on_Hf": 0.23}}, "Si_O_Si_bridges": 38, "oxygens_on_one_Si": 20, "O_O_bonds": 0}, "structure_from_the_learned_potentials": {"cell_angstrom": [10.5, 10.5, 29.0], "elements": "Si O Si O Si O Si Si O O O Si O Si O O O Si O O O O Si O Si O O O O Si O O O O O O Si Si Si Si Si O O O O O Si O O O O O O O O O Si O O O Si Si O O O Si O Si O O Si Si O O Hf Hf O O Hf O Hf O O O O Hf Hf O Hf O Hf O O Hf O O O O O Hf O Hf O O O O Hf O O O O Hf O O Hf O O Hf Hf O O Hf O Hf Hf O Hf O O O Hf O O O Hf O O O O O O Hf Hf O O O Eu Eu Eu O O O La O O O O O O Eu Eu La Eu O", "tags": "01010000111111011111110110011001001011101000011110000010000101001101001012122112212112211222111221112121111122121111221112221212122122122212122211111111111111111111", "positions_angstrom": [[3.743, 9.258, 7.332], [5.142, 4.002, 10.938], [0.996, 9.025, 6.49], [4.601, 1.383, 10.993], [5.669, 6.847, 7.498], [3.729, 0.395, 7.545], [1.188, 6.043, 6.171], [9.689, 3.949, 5.939], [8.974, 9.446, 12.482], [0.362, 7.159, 12.85], [7.02, 4.03, 12.867], [8.714, 1.07, 9.355], [1.174, 7.475, 10.217], [1.496, 3.993, 10.951], [6.398, 7.084, 8.923], [7.007, 4.923, 16.474], [5.932, 1.433, 13.305], [7.051, 6.505, 16.181], [0.203, 4.464, 9.972], [8.882, 10.064, 9.959], [8.148, 1.182, 15.912], [0.733, 3.001, 11.969], [3.985, 4.706, 6.292], [9.17, 2.544, 14.007], [5.446, 0.518, 12.107], [5.349, 4.508, 5.366], [6.988, 3.467, 7.2], [8.922, 2.015, 10.647], [4.578, 9.691, 12.683], [10.188, 5.199, 8.605], [9.614, 4.097, 7.567], [1.981, 9.995, 13.364], [8.946, 6.193, 8.89], [3.477, 3.138, 6.531], [2.868, 7.774, 12.112], [4.702, 2.614, 8.612], [6.964, 0.062, 16.18], [8.056, 9.373, 11.181], [4.326, 2.794, 10.202], [4.295, 1.884, 7.228], [6.17, 4.934, 11.81], [2.595, 9.152, 6.182], [4.532, 5.652, 7.542], [8.241, 4.316, 5.234], [0.747, 9.041, 8.101], [2.734, 3.219, 10.247], [1.507, 6.95, 11.741], [7.883, 7.8, 10.84], [0.549, 8.476, 16.055], [8.18, 1.117, 6.196], [0.695, 7.567, 5.824], [9.844, 1.242, 8.205], [0.072, 10.287, 6.002], [0.232, 5.026, 5.353], [1.603, 10.064, 10.392], [2.716, 5.594, 5.767], [6.854, 4.629, 6.049], [5.634, 1.477, 6.415], [7.288, 1.22, 8.607], [1.937, 6.813, 17.822], [9.772, 1.103, 6.554], [9.571, 1.416, 15.111], [5.046, 8.304, 6.995], [3.22, 8.6, 8.725], [7.429, 5.257, 10.727], [7.668, 6.597, 9.8], [6.85, 6.189, 6.558], [1.71, 8.808, 9.403], [0.929, 5.877, 7.782], [10.278, 2.436, 5.755], [3.17, 8.96, 13.153], [7.044, 1.832, 7.11], [7.036, 8.37, 19.881], [3.171, 3.072, 21.753], [5.56, 1.235, 18.451], [1.922, 6.563, 23.34], [6.026, 4.818, 23.763], [9.484, 4.865, 20.088], [2.895, 10.086, 19.628], [0.776, 4.814, 23.766], [1.923, 3.066, 23.339], [5.683, 1.064, 16.301], [8.421, 3.065, 21.754], [9.746, 6.7, 18.069], [0.229, 1.618, 16.239], [9.834, 8.314, 22.235], [7.173, 3.066, 23.34], [4.364, 4.708, 19.975], [2.879, 3.069, 19.713], [0.778, 8.314, 23.76], [4.585, 8.318, 22.235], [5.7, 10.067, 21.95], [5.644, 6.259, 12.511], [5.53, 4.577, 18.114], [4.513, 6.567, 18.125], [0.778, 1.316, 23.762], [8.42, 6.569, 21.753], [9.544, 1.308, 20.1], [4.412, 9.95, 18.222], [5.635, 8.314, 18.494], [3.219, 4.819, 23.712], [8.372, 6.62, 19.566], [0.448, 6.562, 21.95], [4.448, 4.468, 16.157], [1.841, 4.867, 19.706], [4.337, 8.246, 20.108], [8.299, 10.053, 19.648], [1.804, 8.365, 19.745], [0.45, 3.066, 21.949], [3.169, 10.065, 21.752], [1.739, 1.301, 19.909], [9.835, 4.814, 22.236], [9.662, 10.088, 18.142], [7.048, 1.193, 19.813], [0.269, 1.354, 18.409], [1.669, 2.908, 18.001], [8.47, 1.319, 23.711], [1.921, 10.064, 23.337], [0.444, 8.371, 18.121], [4.289, 1.31, 20.098], [6.953, 10.017, 17.773], [9.835, 1.316, 22.236], [6.027, 1.316, 23.765], [7.171, 6.567, 23.338], [8.168, 3.157, 19.598], [3.22, 8.316, 23.71], [2.984, 6.58, 19.61], [3.219, 1.318, 23.705], [6.695, 2.917, 18.093], [8.467, 4.817, 23.708], [4.585, 4.817, 22.236], [1.754, 4.816, 16.024], [8.47, 8.317, 23.712], [8.419, 10.068, 21.754], [2.866, 3.205, 16.366], [5.699, 3.066, 21.951], [3.17, 6.566, 21.753], [6.028, 8.319, 23.762], [4.172, 2.864, 18.083], [0.446, 10.065, 21.95], [9.536, 3.038, 18.184], [4.587, 1.316, 22.234], [7.173, 10.066, 23.341], [5.699, 6.568, 21.948], [7.229, 7.192, 17.671], [6.642, 10.146, 11.379], [5.897, 7.97, 13.867], [3.276, 6.48, 16.074], [0.425, 4.859, 18.007], [7.054, 9.449, 15.065], [1.957, 5.378, 11.634], [3.584, 8.26, 14.573], [6.475, 2.962, 14.924], [5.542, 7.04, 15.763], [7.98, 6.95, 14.919], [2.926, 1.692, 15.222], [9.594, 8.344, 20.066], [7.05, 5.018, 19.423], [10.178, 0.089, 14.396], [1.695, 10.445, 15.58], [9.041, 3.612, 12.032], [0.381, 0.526, 11.936], [9.668, 8.294, 14.317], [1.705, 10.242, 17.87]]}, "structure_after_r2SCAN": {"cell_angstrom": [10.5, 10.5, 29.0], "elements": "Si O Si O Si O Si Si O O O Si O Si O O O Si O O O O Si O Si O O O O Si O O O O O O Si Si Si Si Si O O O O O Si O O O O O O O O O Si O O O Si Si O O O Si O Si O O Si Si O O Hf Hf O O Hf O Hf O O O O Hf Hf O Hf O Hf O O Hf O O O O O Hf O Hf O O O O Hf O O O O Hf O O Hf O O Hf Hf O O Hf O Hf Hf O Hf O O O Hf O O O Hf O O O O O O Hf Hf O O O Eu Eu Eu O O O La O O O O O O Eu Eu La Eu O", "tags": "01010000111111011111110110011001001011101000011110000010000101001101001012122112212112211222111221112121111122121111221112221212122122122212122211111111111111111111", "positions_angstrom": [[3.743, 9.258, 7.332], [5.092, 4.046, 10.886], [0.996, 9.025, 6.49], [4.69, 1.414, 10.958], [5.669, 6.847, 7.498], [3.729, 0.395, 7.545], [1.188, 6.043, 6.171], [9.689, 3.949, 5.939], [9.071, 9.481, 12.367], [0.455, 7.137, 12.774], [6.966, 4.008, 12.814], [8.715, 1.033, 9.339], [1.199, 7.457, 10.172], [1.522, 3.98, 10.929], [6.398, 7.084, 8.923], [7.092, 4.927, 16.341], [6.104, 1.373, 13.24], [7.155, 6.503, 16.03], [0.211, 4.462, 9.969], [8.888, 9.986, 9.817], [8.352, 1.165, 15.899], [0.764, 3.023, 11.977], [3.985, 4.706, 6.292], [9.215, 2.663, 14.041], [5.544, 0.532, 12.032], [5.349, 4.508, 5.366], [6.988, 3.467, 7.2], [8.948, 1.936, 10.655], [4.626, 9.729, 12.525], [10.188, 5.199, 8.605], [9.614, 4.097, 7.567], [2.025, 9.964, 13.196], [8.946, 6.193, 8.89], [3.477, 3.138, 6.531], [2.965, 7.74, 12.017], [4.702, 2.614, 8.612], [7.194, 0.019, 16.095], [8.124, 9.351, 11.1], [4.325, 2.801, 10.183], [4.295, 1.884, 7.228], [6.146, 4.93, 11.76], [2.595, 9.152, 6.182], [4.532, 5.652, 7.542], [8.241, 4.316, 5.234], [0.747, 9.041, 8.101], [2.72, 3.151, 10.22], [1.593, 6.927, 11.673], [7.894, 7.766, 10.856], [0.712, 8.486, 15.944], [8.18, 1.117, 6.196], [0.695, 7.567, 5.824], [9.844, 1.242, 8.205], [0.072, 10.287, 6.002], [0.232, 5.026, 5.353], [1.65, 10.071, 10.349], [2.716, 5.594, 5.767], [6.854, 4.629, 6.049], [5.634, 1.477, 6.415], [7.288, 1.22, 8.607], [2.066, 6.835, 17.685], [9.772, 1.103, 6.554], [9.721, 1.486, 15.052], [5.046, 8.304, 6.995], [3.22, 8.6, 8.725], [7.42, 5.231, 10.688], [7.662, 6.581, 9.792], [6.85, 6.189, 6.558], [1.718, 8.804, 9.388], [0.929, 5.877, 7.782], [10.278, 2.436, 5.755], [3.249, 8.975, 13.002], [7.044, 1.832, 7.11], [7.18, 8.36, 19.728], [3.293, 3.078, 21.568], [5.709, 1.241, 18.303], [2.044, 6.57, 23.154], [6.147, 4.824, 23.578], [9.609, 4.874, 19.913], [3.042, 10.094, 19.47], [0.898, 4.821, 23.581], [2.045, 3.072, 23.154], [5.873, 0.978, 16.168], [8.542, 3.072, 21.569], [9.858, 6.753, 17.917], [0.429, 1.676, 16.126], [9.956, 8.32, 22.05], [7.294, 3.073, 23.155], [4.515, 4.7, 19.815], [3.031, 3.069, 19.541], [0.9, 8.321, 23.575], [4.707, 8.324, 22.05], [5.821, 10.074, 21.765], [5.651, 6.279, 12.426], [5.648, 4.583, 17.981], [4.65, 6.561, 17.978], [0.9, 1.323, 23.577], [8.541, 6.575, 21.568], [9.681, 1.315, 19.94], [4.569, 9.95, 18.075], [5.776, 8.307, 18.352], [3.34, 4.826, 23.526], [8.497, 6.627, 19.401], [0.57, 6.569, 21.765], [4.577, 4.47, 16.016], [2.017, 4.873, 19.518], [4.474, 8.252, 19.94], [8.445, 10.052, 19.48], [1.954, 8.374, 19.603], [0.572, 3.073, 21.764], [3.291, 10.072, 21.567], [1.888, 1.311, 19.769], [9.957, 4.82, 22.051], [9.819, 10.108, 17.999], [7.193, 1.189, 19.637], [0.427, 1.36, 18.279], [1.838, 2.887, 17.849], [8.591, 1.326, 23.526], [2.043, 10.071, 23.152], [0.587, 8.388, 17.997], [4.434, 1.317, 19.923], [7.122, 9.972, 17.669], [9.957, 1.323, 22.051], [6.149, 1.322, 23.58], [7.293, 6.573, 23.153], [8.302, 3.16, 19.429], [3.342, 8.323, 23.525], [3.121, 6.595, 19.445], [3.341, 1.324, 23.52], [6.822, 2.923, 17.937], [8.588, 4.824, 23.523], [4.707, 4.824, 22.051], [1.872, 4.791, 15.848], [8.592, 8.323, 23.526], [8.541, 10.074, 21.569], [3.011, 3.217, 16.206], [5.821, 3.073, 21.766], [3.292, 6.573, 21.568], [6.15, 8.325, 23.577], [4.328, 2.861, 17.914], [0.568, 10.072, 21.765], [9.655, 3.01, 18.027], [4.709, 1.323, 22.049], [7.295, 10.073, 23.156], [5.82, 6.575, 21.763], [7.349, 7.177, 17.522], [6.722, 10.124, 11.322], [6.048, 8.05, 13.69], [3.374, 6.512, 15.868], [0.542, 4.863, 17.809], [7.381, 9.411, 14.984], [2.046, 5.359, 11.56], [3.693, 8.382, 14.457], [6.658, 2.924, 14.902], [5.67, 7.099, 15.616], [8.098, 6.88, 14.769], [3.129, 1.76, 15.008], [9.733, 8.356, 19.9], [7.195, 5.02, 19.248], [10.316, 0.201, 14.26], [1.91, 10.453, 15.436], [9.053, 3.655, 11.997], [0.429, 0.57, 11.87], [9.75, 8.326, 14.257], [1.854, 10.248, 17.759]]}, "run_times": ["melt and quench of 2 cells with the learned potential PET-MAD, 64 runs (164 atoms): 1,841 to 7,386 s each on 4 vCPUs (AMD EPYC, Intel Xeon).", "r²SCAN relaxation in VASP, 128 runs (164 atoms): 1,684 to 7,032 s each on 16 vCPUs (AMD EPYC, Intel Xeon).", "HSE06 single point in VASP, 4 runs (164 atoms): 1,469 to 5,395 s each on 16 vCPUs (AMD EPYC, Intel Xeon)."]}